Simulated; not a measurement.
{"material": "amorphous Ge₃₀As₂₅Se₄₅", "nominal_atomic_percent": {"As": 25.0, "Ge": 30.0, "Se": 45.0}, "how_its_cells_were_made": "A learned potential (a NEP) cooled 6 melts of about 100 atoms (starting temperature 1200 K) at 0.7 K/ps, under 0.3 GPa, and another, PET-MAD, annealed them. VASP, in r²SCAN+rVV10 without spin, then relaxed each glass's atoms and volume at 0 K. The melts were cooled under a load, which was chosen to bring six trial glasses near their measured densities. So fast a quench leaves more disorder than a real glass has, and the composition may really crystallise or unmix.", "cells": 6, "density": {"method": "The volume that VASP's r²SCAN+rVV10 gave after the learned potential's quench.", "known_error": "It was about 4% under the measured density in 32 chalcogenide glasses and films.", "g_per_cm3": 4.57}, "thermal_conductivity": {"method": "Calculated by the harmonic theory of Allen and Feldman, in r²SCAN+rVV10 without spin, by our plane-wave PAW DFT code. That relaxed each cell's atoms again at its volume, to 0.003 eV/Å, and found its force constants by perturbation theory, at 300 eV and Γ. They were interpolated to 4×4×4 wavevectors, with the long-ranged forces of the Born charges. Those forces are left out in cell 1, where the filled and empty levels at that k-point, which may be a defect's, lie within 0.5 eV, and the levels there are smeared by 0.05 eV. A mode's diffusivity sums its couplings to the others by the heat flux, and we gave that sum's delta function a Gaussian's standard deviation of 0.43 to 0.45 meV, which is four spacings of the lower half of the modes. The modes have Bose–Einstein statistics, and the structure is frozen at every temperature. Anharmonicity, the long free paths of sound waves, any electrons' heat and a film's interfaces are left out.", "known_error": "It usually reads low, and it failed its check on changes. For about 35 chalcogenide glasses and films at room temperature, it gave a median of about 0.75 of the measured value, and 0.6 to 1.15 for eight in ten. Most bulk selenides read about 0.7, as did Ge₂Sb₂Te₅, the best-measured film, while one laboratory's films and two Te-rich glasses mostly read high. It followed the changes among bulk Ge–Ga–Se glasses, but among like tellurides it did worse than assuming none. Other temperatures are unchecked, and many such glasses soften or crystallise below 600 K.", "numerical_tests": "In tests on about ten chalcogenide cells, another k-point moved the value at 300 K by up to 4%, and the recommended 500 eV by about 1% at most. Leaving out the Born charges' forces lowered it by 2 to 6%. VASP's force constants, with our own sum, gave 7% more in one cell. Twice the atoms moved GeSe₂'s by −1 ± 3%.", "at_300_k_w_per_m_k": 0.168, "its_standard_error_over_the_cells": 0.004, "by_cell_at_300_k_w_per_m_k": {"1": 0.15, "2": 0.169, "3": 0.166, "4": 0.169, "5": 0.174, "6": 0.178}, "thermal_diffusivity_at_300_k_mm2_per_s": 0.118, "by_temperature_w_per_m_k": {"100 K": 0.149, "150 K": 0.16, "200 K": 0.164, "250 K": 0.166, "300 K": 0.168, "400 K": 0.169, "500 K": 0.17, "600 K": 0.17}}, "minimum_thermal_conductivity": {"method": "Cahill and Pohl's formula, for comparison, with the speeds of sound from Voigt's averages of VASP's r²SCAN+rVV10 elastic constants. For those a learned potential proposed how the ions follow a strain.", "known_error": "It reads high. For about 35 chalcogenides, the value at 300 K was a median 1.3 times the measured one, and 1.1 to 2.1 for eight in ten. Such cells' Young's moduli average about 14% under the measured ones, so the speeds are probably a little low.", "longitudinal_and_transverse_speeds_km_per_s": [2.64, 1.48], "at_300_k_w_per_m_k": 0.33, "at_high_temperature_w_per_m_k": 0.34}, "thermodynamics": {"method": "Our harmonic sums over the same r²SCAN+rVV10 modes of our DFT code, at constant volume.", "known_error": "They weren't checked against measurements. They leave out anharmonicity, expansion, the glass transition and the configurational entropy.", "heat_capacity_j_per_g_k": {"100 K": 0.22, "150 K": 0.267, "200 K": 0.29, "250 K": 0.303, "300 K": 0.31, "400 K": 0.318, "500 K": 0.321, "600 K": 0.323}, "vibrational_entropy_at_300_k_j_per_k_and_mole_of_atoms": 38.9, "zero_point_energy_mev_per_atom": 28.2}, "vibrations": {"method": "Our sums over the same harmonic r²SCAN+rVV10 modes and Allen–Feldman diffusivities of our DFT code, with the cells pooled. A participation ratio is 1 where all atoms share a mode's energy equally.", "known_error": "They weren't checked against measurements. In four cells of various glasses, VASP's wavenumbers agreed within about 5 cm⁻¹ (root mean square). So small a cell describes the lowest band poorly, and overstates a localised mode's participation ratio.", "columns": ["per cent of the modes", "their mean diffusivity in mm²/s", "per cent of the conductivity at 300 K", "their mean participation ratio at Γ", "per cent of the infrared intensity at Γ, by the Born charges of cells 2, 3, 4, 5 and 6"], "by_wavenumber_per_cm": {"0 to 20": [1.4, 0.666, 8.0, 0.32, 0.1], "20 to 40": [6.6, 0.339, 19.9, 0.46, 0.8], "40 to 60": [9.4, 0.252, 21.1, 0.45, 1.7], "60 to 80": [10.4, 0.19, 17.5, 0.45, 3.2], "80 to 100": [9.9, 0.142, 12.4, 0.45, 4.0], "100 to 120": [8.5, 0.108, 8.0, 0.43, 3.8], "120 to 140": [6.1, 0.066, 3.5, 0.34, 3.0], "140 to 160": [2.9, 0.023, 0.6, 0.15, 3.2], "160 to 180": [3.4, 0.019, 0.6, 0.12, 5.1], "180 to 200": [5.8, 0.026, 1.3, 0.17, 8.6], "200 to 220": [5.3, 0.02, 0.9, 0.13, 9.9], "220 to 240": [7.7, 0.027, 1.7, 0.18, 14.8], "240 to 260": [8.4, 0.033, 2.2, 0.2, 17.0], "260 to 280": [6.1, 0.029, 1.4, 0.16, 10.0], "280 to 300": [6.1, 0.022, 1.0, 0.12, 11.2], "300 to 320": [1.7, 0.011, 0.1, 0.06, 3.5], "320 to 340": [0.2, 0.0, 0.0, 0.03, 0.0], "340 to 360": [0.1, 0.0, 0.0, 0.02, 0.2]}}, "dielectric_response": {"method": "Perturbation theory in r²SCAN+rVV10 by our DFT code, on one shifted k-point, with the ions' part from the harmonic modes at Γ. One soft mode can dominate that part in a cell, so these are medians over cells 2, 3, 4, 5 and 6.", "known_error": "These weren't checked against measurements, and defect levels in a quenched cell's gap can inflate them. In 99 chalcogenide cells the electronic constant was a median 6% above that of a method in VASP, and the static one 9%. In cells 2, 3, 4, 5 and 6, the program warned that the k-points may be too few for this response.", "electronic_dielectric_constant": 9.49, "static_dielectric_constant": 14.9, "mean_born_charges_e": {"As": 0.15, "Ge": 2.12, "Se": -1.55}}, "run_times": ["r²SCAN+rVV10 relaxation, perturbation theory and Allen–Feldman sums in our DFT code (97 atoms): 557 s on 16 vCPUs (AMD EPYC).", "r²SCAN+rVV10 relaxation, perturbation theory with a field and Allen–Feldman sums in our DFT code, 5 runs (97 to 103 atoms): 879 to 1,123 s each on 16 vCPUs (AMD EPYC)."]}